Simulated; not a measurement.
{"fragment": "PF2", "formula": "PF2", "face": "Mo₅Si₃(110)", "about": "Part of a network of reactions for the thermal atomic layer deposition of Mo5Si3 on itself. The slab was cut from the crystal at rev-vdW-DF2's lattice (a = 9.661, c = 4.905 Å), and is 6.8 Å thick, with its lowest 39% of atoms held and Si outermost. In rev-vdW-DF2 it had the lowest surface energy of 18 endings of 3 low-index faces that aren't polar, each in its smallest cell, at chemical potentials midway between those of the film's equilibria with its two neighbouring solids. In rev-vdW-DF2's tests of this slab with Cl, CO and an adatom, a finer k-mesh than the energies' moved an energy of adsorption by up to 0.01 eV (0.7%), a wider cell (where the site was the same) by 0.010 eV (0.5%), and more held layers by 0.11 eV (5.8%), where the percentages are of those energies' mean size.", "method": "Plane-wave PAW DFT. rev-vdW-DF2 made the structures and vibrations, from starts that learned potentials proposed, and r²SCAN+rVV10, optB88-vdW and RPBE are single points on those structures. optB88-vdW is close kin to rev-vdW-DF2, so their agreement shows little, and RPBE has no dispersion, so it binds large fragments too weakly. A star marks what is adsorbed. Each fragment is alone in its cell on a clean face, where a film that grows is crowded and rough. Energies are electronic, with no zero-point energy unless they say so. The slab is Mo30Si24, with its lowest 21 atoms held, in a cell of 1.01 nm² by 22.5 Å, with a dipole correction. Its k-mesh is 2×2 shifted for structures and 3×3 for energies, which are extrapolated from a Gaussian smearing of 0.2 eV. Each energy had a search for lower electronic states. rev-vdW-DF2's also tested for a magnet, and the other methods have spin only where it found one. Free molecules and solids were relaxed in rev-vdW-DF2 too, in cells and meshes of their own, and each method has one cutoff for them and the slab. Atoms count as bonded within 1.22 times the sum of their covalent radii plus 0.1 Å, and hollows of different stacking aren't told apart. Wavenumbers are with the slab held still, so by the reduced mass the stretch of a bond to one of its atoms is too low, by up to about half where that atom is much the lighter.", "search": "The learned potential PET-MAD relaxed 112 starts, which were made by docking it at random sites. It then tried 64 changes to the lowest. Another learned potential relaxed 144 more starts. DFT relaxed 2 of the proposed structures.", "known_errors": ["Against 9 binding energies of H, O and small molecules on Ru, Rh and Ir, derived from measurements, the mean absolute error was 0.33 eV (29% of the mean size) in rev-vdW-DF2, 0.49 (43%) in r²SCAN+rVV10, 0.33 (29%) in optB88-vdW and 0.29 (25%) in RPBE. In rev-vdW-DF2, all of them were too strong. RPBE's error is mostly that of NH₃ and two alkanes, which it binds too weakly or not at all. In rev-vdW-DF2, 7 differences between them of over 0.2 eV (0.61 on average) were 25% off, and 100% had the right sign. So rev-vdW-DF2 missed our pass mark (0.2 eV and 25%, with differences under 50% off and 85% right in sign). Trends between faces are barely tested. No measured case had a halogen, a precursor or a large ligand, or was on Mo or a compound.", "A random 75 early fragments were searched again, about three times as hard and from another seed. In rev-vdW-DF2 that found a state over 0.1 eV lower (3% of a mean formation energy) in 6 of them, by at most 0.8 eV. The larger ones among them had had about 50 to 65 starts on PET-MAD, where later ones have 112."], "first_starts_that_became_something_else_on_PET-MAD": {"PF* + F*": 32, "2 F* + P*": 3}, "formation_energy_eV": {"reaction": "2 HF(g) + PH3(g) → PF2* + 2.5 H2(g)", "rev-vdW-DF2": -2.52, "r²SCAN+rVV10": -2.67, "optB88-vdW": -2.6, "RPBE": -1.74, "range": "0.93 eV, 39% of their mean size (0.15 eV without RPBE)", "signs": "agree"}, "in_rev-vdW-DF2": {"bonded": "P to 2 Mo", "bonds_to_the_slab_Å": {"P2–Mo(s)": [2.35, 2.35]}, "own_bonds_Å": {"F1–P2": 1.6, "P2–F3": 1.6}, "bader_charge_e": -0.41, "bader_charges_e": {"F1": -0.8, "P2": 1.18, "F3": -0.8}, "work_function_eV": {"clean": 4.92, "with_it": 5.19}, "d_band_centre_of_the_bonded_atoms_when_clean_eV": -0.32, "largest_move_of_a_slab_atom_Å": 0.19, "wavenumbers_cm-1": "53 118 127 194 229 350 406 760 789", "poses_and_their_eV_above_it_on_the_structures_mesh": [["P to 2 Mo", 0.0], ["P to 1 Mo and 2 Si", 1.11]], "structure_Å": "F1 0.00 0.00 2.14; P2 0.87 -0.81 1.06; F3 1.74 -1.61 2.14; Mo(s) 1.82 0.22 -0.83; Mo(s) -0.08 -1.84 -0.83"}, "run_times": ["a search for a fragment's poses with the learned potential PET-MAD (57 atoms): 323 s on 16 vCPUs (AMD EPYC).", "relaxations with a learned potential, and not DFT (57 atoms): 25 s on one shared H100.", "rev-vdW-DF2 relaxation of a slab, 3 runs (54 to 57 atoms): 20 to 48 s each on 16 vCPUs (AMD EPYC, Intel Xeon).", "rev-vdW-DF2 single point on a slab, with a search for lower electronic states, 3 runs (54 to 57 atoms): 14 to 130 s each on 16 vCPUs (AMD EPYC, Intel Xeon).", "r²SCAN+rVV10 single point on a slab, with a search for lower electronic states, 2 runs (54 to 57 atoms): 86 to 105 s each on 16 vCPUs (AMD EPYC, Intel Xeon).", "optB88-vdW single point on a slab, with a search for lower electronic states, 2 runs (54 to 57 atoms): 19 to 44 s each on 16 vCPUs (AMD EPYC).", "RPBE single point on a slab, with a search for lower electronic states, 2 runs (54 to 57 atoms): 16 to 30 s each on 16 vCPUs (AMD EPYC).", "rev-vdW-DF2 force constants of an adsorbate by finite differences in the DFT code (57 atoms): 832 s on 16 vCPUs (Intel Xeon)."]}